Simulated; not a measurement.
{"series": "Scattering at NiSi(010), under a thin layer or a sheet", "what_changes": "the layer", "about": "These values are gathered from the members' own records, and the series may have further members that aren't given here. A pair of members is compared in the methods that have both. The methods disagree on it if two put it in opposite orders, each by more than any stated margin, and it's otherwise too close to tell if one is within that margin. Signs are counted likewise. A percentage is null where the mean size is within the margin. Agreement between methods doesn't show that they're right.", "quantities": [{"quantity": "drift_lost", "methods_and_checks": ["Plane-wave PAW DFT in the DFT code gave the probabilities with which the face reflects each Bloch state at the Fermi level of a half-infinite crystal into each other one. Boltzmann's equation then gave what that costs a current along the face, with the crystal's own band velocities and one mean free path for all states. Nothing is fitted. Structures were relaxed in r²SCAN (with rVV10 under a sheet), in cells about 1 nm wide, but for steps and ordered layers. A learned potential first relaxed any defects and roughness, and annealed or melted any cover that was laid at random, which may have ordered. All methods share those structures. Faces and their endings were chosen by their geometry, and not by their energies. drift_lost is 0 for a face that keeps every electron's velocity along it, and 1 for a diffuse one, and it passes 1 where electrons are turned back. One minus it is the specularity that gives a thick film the same resistivity under Fuchs' boundary condition on this crystal's own Fermi surface. That isn't the one that the free-electron formula would fit, nor the share that keeps its wavevector. The added resistivity times the thickness is for one such face on a film that is much thicker than the mean free path, and doesn't depend on that path. Both are means over the current's directions in the face, unless one is named. A point defect's cross-section is the rise in drift_lost over the flat bare face's, times the area for each defect. The atoms are frozen. Left out are roughness on scales beyond the cell, any conduction by surface states or by a covering layer itself, collisions while an electron lingers at the face, and a thin film's own quantised bands. This method missed its lab check. The main method differed from 14 measured rises in resistivity of thin single-crystal films, of 6 elemental metals, by a factor of 1.8 on average (all too low), with a guessed roughness or cover and the other face diffuse. In the one magnet it was over fourfold too low. It differed from 12 measured effects of covering or roughening a face by a factor of 2.0 on average, and on differences between one metal's covers did hardly better than predicting none. Nearly all of those measurements are from one laboratory. No compound has a firm check. Earlier calculations of scattering at faces missed too. For adsorbates in eight small cells, a cutoff of 570 eV, a thicker slab and a denser self-consistent mesh each moved drift_lost by at most 1.5%, four times the summed k-points by at most 3% (but one bare face's by 7%), and a deeper and finer relaxation by at most 6%. Cells 1.5 times as wide moved it by at most 3% for four rough faces and by +13% for an oxidised one, and raised four lone adsorbates' cross-sections by 0 to 23%. A smearing of 0.2 eV can itself change a face's reflections. Quantum wave packets, in tight-binding models fitted to DFT, were run on wide unrelaxed films 4 to 10 nm thick, with a lifetime of 15 fs. Their rise over the bulk's resistivity was the following multiple of this model's for the same finite film: 1.07 to 1.4 for rough Cu(111) and Cu(100), 1.4 to 1.6 for rough Rh(111), 1.6 to 2.4 for rough Mo(100), 0.8 to 0.9 for flat Cu(111), 1.2 to 1.3 for flat Rh(111), and 1.6 to 1.9 for flat Mo(100). On flat Cu(100) they gave a rise of 2 to 4%, where this model gives under 0.5%."], "members": [{"member": "flat and bare", "note": "Its own record has a doubt.", "r²SCAN": 0.393, "PBEsol": 0.394, "LAK": 0.4}, {"member": "a sheet of hexagonal BN", "note": "To fit this cell, the sheet's lattice was turned by 20.7° from the face's shortest vector, and strained by +2.9% and -2.9%. A real sheet may have another angle and a longer moiré, and scatter otherwise.", "r²SCAN": 0.392, "PBEsol": 0.388, "LAK": 0.399}, {"member": "a thin quenched layer of Al2O3", "note": "Its two samples' drift_lost differs by 0.08.", "r²SCAN": 0.914, "PBEsol": 0.906, "LAK": 0.916}, {"member": "a thin quenched layer of Co"}, {"member": "a thin quenched layer of Ru", "note": "So thin a metal can crystallise as it cools, and its scattering then hangs on how its count of atoms fits the cell. Here each sample formed planes, of 16+18 or 1+16+16+1 atoms. Its two samples' drift_lost differs by 0.10.", "r²SCAN": 0.833, "PBEsol": 0.835, "LAK": 0.832}, {"member": "a thin quenched layer of Si3N4", "note": "Sample 2 of the layer is at least partly crystalline: in its most ordered slice of 16 heavy atoms, the strongest Bragg peak off the normal is 0.79 of the way from that of random places to a lattice's. Its two samples' drift_lost differs by 0.16.", "r²SCAN": 0.891, "PBEsol": 0.892, "LAK": 0.887}, {"member": "a thin quenched layer of SiC", "note": "Its two samples' drift_lost differs by 0.05.", "r²SCAN": 0.919, "PBEsol": 0.916, "LAK": 0.912}, {"member": "a thin quenched layer of SiOCH", "note": "Its two samples' drift_lost differs by 0.06.", "r²SCAN": 0.847, "PBEsol": 0.845, "LAK": 0.846}, {"member": "a thin quenched layer of Ta", "note": "So thin a metal can crystallise as it cools, and its scattering then hangs on how its count of atoms fits the cell. Its two samples' drift_lost differs by 0.11.", "r²SCAN": 0.861, "PBEsol": 0.873, "LAK": 0.84}, {"member": "a thin quenched layer of TaN", "note": "Its two samples' drift_lost differs by 0.17.", "r²SCAN": 0.917, "PBEsol": 0.919, "LAK": 0.907}, {"member": "a thin quenched layer of TiN", "note": "So thin a layer of TiN can crystallise as it cools, and its scattering then hangs on how its count of atoms fits the cell. Its two samples' drift_lost differs by 0.10. Its own record has a further doubt.", "r²SCAN": 0.907, "PBEsol": 0.915, "LAK": 0.903}]}]}